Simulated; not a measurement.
{"material": "Ta₂Ni on BP(001)", "family": "metallic compounds on III–V and II–VI semiconductors", "design": {"semiconductor": "BP", "face": "(001)", "contact": "Ta2Ni"}, "name": "Ta₂Ni on BP(001)", "semiconductor": "BP", "semiconductor_face": "(001)", "contact": "Ta2Ni", "contact_structure": "relaxed from COD 1524530", "contact_space_group": "I4/mcm", "spin": "none, so any magnetic order is left out", "terminating_element": null, "segregated_element": null, "method": "Periodic cells of alternating semiconductor and contact, each with two interfaces and its own orientation of the contact, which takes the strain. The learned potential PET-MAD chose each cell's endings and arrangement. Our DFT code then relaxed all but the semiconductor's middle in r²SCAN (PAW, 480 eV). A barrier joins r²SCAN's Fermi level to the bulk's HSE06 band edges through the electrostatic potential in that middle, with spin–orbit coupling in the valence edge. It and the interface energy are means of the cell's two interfaces. The interface energy is against the bulk semiconductor and the strained contact, whose strain energy is the learned potential's, at the chemical potentials given, which are in the middle of any range that is left free, and against the pure element for any added atoms. That with no reservoir has each cell at the potentials that favour it least, of those that the two crystals allow. A relaxation has settled once its forces are under 0.12 eV/Å and the next step promises under 0.03 eV, or once they are under 0.35 eV/Å and two steps have gained under 0.03 eV.", "check_against_measurements": {"summary": "This method failed its comparison with measurements on such contacts. Against 47 published barriers of cleanly laid contacts on III–V crystals, nearly all pure metals and two on an antimony-covered face, it was 0.30 eV off (root mean square), and 0.19 eV too low on average. The difference between two contacts on one crystal was 0.22 eV off, which is worse than the 0.17 eV of predicting none, though the difference between two semiconductors under one metal did beat that. These compounds, the ordered alloys and interface energies are unchecked. So these values are this method's, and aren't known to be a real contact's.", "properties": {}}, "notes": ["every interface is clean and at 0 K; the search lets the outer 3 to 4 Å of each crystal mix, which for a reactive metal can take up most or all of the contact, as that may be only 11 Å thick", "the search is short and can miss the lowest arrangement, and the barriers have no image lowering or band bending", "the k-mesh is shifted to leave out the zone's centre, so states at a band's very edge aren't sampled; a negative barrier means that the Fermi level lies in the band, and its size is rough", "VASP supplied the band edges' small steps from the k-mesh to the true extrema, and the spin–orbit shift"], "caution": "Some of these results are doubtful; see the notes after them.", "electron_barrier_eV": 1.21, "hole_barrier_eV": 0.73, "hse06_band_gap_eV": 1.95, "interface_energy_J_per_m2": 1.18, "interface_energy_with_no_reservoir_J_per_m2": 1.78, "values_are": "means over the cells", "cells_without_a_result": 0, "barrier_standard_error_eV": 0.16, "barrier_standard_error_is": "from these cells' scatter", "chemical_potentials_against_the_elements_eV": {"B": -0.48, "P": -0.48, "Ta": -0.19, "Ni": -0.38}, "cells": [{"contact_face": "(001)", "contact_strains_percent": [3.6, 3.6], "area_angstrom2": 41.1, "formula": "B40Ni12P45Ta20", "electron_barrier_eV": 1.05, "hole_barrier_eV": 0.89, "interface_energy_J_per_m2": 0.97, "rough_electron_barriers_at_the_semiconductors_upper_and_lower_faces_from_the_field_in_its_middle_eV": [1.23, 0.88], "k_mesh": [4, 4, 1], "largest_force_eV_per_angstrom": 0.086, "relaxation_settled": true, "thickest_mixed_layer_angstrom": 0.0, "contact_atoms": 32, "contact_atoms_over_3.6_angstrom_from_the_semiconductors": 20, "structure_from_the_learned_potential": {"lattice_angstrom": [[6.409, 0.0, 0.0], [0.0, 6.409, 0.0], [-2.89, 2.115, 37.156]], "species": ["Ni", "Ni", "Ta", "Ta", "Ta", "Ta", "Ni", "Ni", "P", "P", "P", "P", "B", "B", "B", "P", "P", "P", "P", "B", "B", "B", "B", "P", "P", "P", "P", "B", "B", "B", "B", "P", "P", "P", "P", "B", "B", "B", "B", "P", "P", "P", "P", "B", "B", "B", "B", "P", "P", "P", "P", "B", "B", "B", "B", "P", "P", "P", "P", "B", "B", "B", "B", "P", "P", "P", "P", "B", "B", "B", "B", "P", "P", "P", "P", "B", "B", "B", "B", "P", "P", "P", "P", "B", "B", "B", "B", "P", "P", "P", "P", "P", "B", "Ni", "Ni", "Ta", "Ta", "Ta", "Ta", "Ni", "Ni", "Ta", "Ta", "Ta", "Ta", "Ni", "Ni", "Ta", "Ta", "Ta", "Ta", "Ni", "Ni", "Ta", "Ta", "Ta", "Ta"], "cartesian_positions_angstrom": [[2.928, 3.812, -13.54], [6.111, 0.603, -13.537], [3.906, 1.599, -12.513], [5.192, 4.824, -12.507], [1.808, 5.942, -12.451], [0.755, 2.721, -12.454], [3.265, 3.906, -11.098], [5.858, 0.569, -11.082], [3.696, 6.155, -10.739], [5.202, 2.915, -10.643], [1.542, 3.028, -10.145], [0.643, 0.042, -9.323], [3.087, 3.203, -9.061], [6.381, 3.201, -9.06], [2.752, 6.388, -9.013], [3.207, 1.593, -7.985], [6.418, 4.78, -7.959], [3.141, 4.794, -7.943], [0.061, 1.652, -7.898], [4.781, 4.85, -6.851], [4.812, 1.554, -6.842], [1.64, 1.644, -6.762], [1.584, 4.771, -6.762], [1.6, 0.002, -5.67], [1.607, 3.207, -5.623], [4.799, -0.003, -5.669], [4.816, 3.205, -5.717], [3.219, 3.208, -4.532], [3.2, -0.001, -4.534], [6.402, 3.203, -4.532], [6.406, 0.001, -4.537], [3.205, 4.807, -3.399], [3.205, 1.602, -3.399], [6.409, 4.807, -3.399], [6.409, 1.602, -3.399], [4.807, 1.602, -2.266], [4.807, 4.807, -2.266], [1.602, 1.602, -2.266], [1.602, 4.807, -2.266], [4.807, 3.205, -1.133], [4.807, 0.0, -1.133], [1.602, 3.205, -1.133], [1.602, 0.0, -1.133], [0.0, 0.0, 0.0], [0.0, 3.205, 0.0], [3.205, 0.0, 0.0], [3.205, 3.205, 0.0], [0.0, 1.602, 1.133], [0.0, 4.807, 1.133], [3.205, 1.602, 1.133], [3.205, 4.807, 1.133], [1.602, 4.807, 2.266], [1.602, 1.602, 2.266], [4.807, 4.807, 2.266], [4.807, 1.602, 2.266], [1.602, 0.0, 3.399], [1.602, 3.205, 3.399], [4.807, 0.0, 3.399], [4.807, 3.205, 3.399], [3.206, 3.204, 4.536], [3.206, -0.0, 4.537], [-0.002, 3.205, 4.533], [-0.001, -0.0, 4.535], [3.206, 4.805, 5.671], [3.205, 1.602, 5.674], [-0.002, 4.805, 5.669], [-0.003, 1.604, 5.667], [1.595, 1.603, 6.801], [1.601, 4.804, 6.8], [4.807, 4.805, 6.812], [4.811, 1.605, 6.813], [1.589, 6.407, 7.928], [1.601, 3.203, 7.937], [4.807, -0.0, 7.946], [4.812, 3.205, 7.958], [3.185, 0.006, 9.049], [3.195, 3.2, 9.079], [0.004, 6.398, 9.086], [0.017, 3.209, 9.092], [3.18, 4.829, 10.177], [0.021, 1.596, 10.207], [3.186, 1.584, 10.219], [0.013, 4.805, 10.26], [4.838, 1.561, 11.298], [4.741, 4.814, 11.302], [1.577, 1.58, 11.399], [1.661, 4.832, 11.406], [4.54, 3.159, 12.376], [4.877, 6.388, 12.49], [1.706, 3.201, 12.512], [1.653, 0.017, 12.63], [6.212, 3.598, 13.58], [3.392, 0.297, 13.592], [6.408, 5.866, 13.973], [3.192, 2.689, 13.981], [5.326, 1.614, 15.219], [4.227, 4.939, 15.295], [2.125, 0.505, 15.349], [1.166, 3.682, 15.504], [3.286, 2.686, 16.419], [6.396, 5.883, 16.421], [1.008, 1.679, 17.666], [5.405, 3.707, 17.641], [4.264, 0.513, 17.631], [2.261, 4.923, 17.682], [0.026, 5.899, 18.821], [3.232, 2.699, 18.822], [4.256, 4.903, 20.018], [2.235, 0.512, 20.012], [1.031, 3.702, 20.02], [5.418, 1.688, 20.008], [3.233, 2.7, 21.212], [0.033, 5.901, 21.207], [1.023, 1.686, 22.369], [5.424, 3.7, 22.379], [4.271, 0.505, 22.378], [2.227, 4.902, 22.359]]}, "structure_relaxed_in_r2scan": {"lattice_angstrom": [[6.409, 0.0, 0.0], [0.0, 6.409, 0.0], [-2.842, 2.147, 37.14]], "species": ["Ni", "Ni", "Ta", "Ta", "Ta", "Ta", "Ni", "Ni", "P", "P", "P", "P", "B", "B", "B", "P", "P", "P", "P", "B", "B", "B", "B", "P", "P", "P", "P", "B", "B", "B", "B", "P", "P", "P", "P", "B", "B", "B", "B", "P", "P", "P", "P", "B", "B", "B", "B", "P", "P", "P", "P", "B", "B", "B", "B", "P", "P", "P", "P", "B", "B", "B", "B", "P", "P", "P", "P", "B", "B", "B", "B", "P", "P", "P", "P", "B", "B", "B", "B", "P", "P", "P", "P", "B", "B", "B", "B", "P", "P", "P", "P", "P", "B", "Ni", "Ni", "Ta", "Ta", "Ta", "Ta", "Ni", "Ni", "Ta", "Ta", "Ta", "Ta", "Ni", "Ni", "Ta", "Ta", "Ta", "Ta", "Ni", "Ni", "Ta", "Ta", "Ta", "Ta"], "cartesian_positions_angstrom": [[2.864, 3.796, -13.557], [6.064, 0.596, -13.551], [3.884, 1.605, -12.482], [5.114, 4.801, -12.493], [1.762, 5.925, -12.434], [0.716, 2.726, -12.434], [3.152, 3.928, -11.145], [5.817, 0.543, -11.104], [3.631, 6.178, -10.747], [5.076, 2.968, -10.544], [1.506, 2.989, -10.139], [0.643, 0.038, -9.355], [3.146, 3.191, -9.126], [6.361, 3.215, -9.058], [2.728, 6.388, -9.017], [3.198, 1.594, -8.002], [6.413, 4.786, -7.953], [3.13, 4.791, -7.959], [0.051, 1.656, -7.908], [4.771, 4.85, -6.855], [4.802, 1.554, -6.851], [1.633, 1.643, -6.779], [1.578, 4.771, -6.773], [1.6, 0.002, -5.678], [1.605, 3.206, -5.633], [4.798, -0.002, -5.675], [4.811, 3.203, -5.721], [3.217, 3.207, -4.537], [3.198, -0.002, -4.537], [6.399, 3.202, -4.537], [6.406, 0.001, -4.54], [3.205, 4.807, -3.399], [3.205, 1.602, -3.399], [6.409, 4.807, -3.399], [6.409, 1.602, -3.399], [4.807, 1.602, -2.266], [4.807, 4.807, -2.266], [1.602, 1.602, -2.266], [1.602, 4.807, -2.266], [4.807, 3.205, -1.133], [4.807, 0.0, -1.133], [1.602, 3.205, -1.133], [1.602, 0.0, -1.133], [0.0, 0.0, 0.0], [0.0, 3.205, 0.0], [3.205, 0.0, 0.0], [3.205, 3.205, 0.0], [0.0, 1.602, 1.133], [0.0, 4.807, 1.133], [3.205, 1.602, 1.133], [3.205, 4.807, 1.133], [1.602, 4.807, 2.266], [1.602, 1.602, 2.266], [4.807, 4.807, 2.266], [4.807, 1.602, 2.266], [1.602, 0.0, 3.399], [1.602, 3.205, 3.399], [4.807, 0.0, 3.399], [4.807, 3.205, 3.399], [3.206, 3.203, 4.538], [3.207, 0.0, 4.538], [-0.002, 3.204, 4.535], [-0.001, -0.001, 4.537], [3.208, 4.806, 5.674], [3.208, 1.602, 5.68], [-0.003, 4.804, 5.676], [-0.003, 1.604, 5.672], [1.596, 1.602, 6.804], [1.604, 4.802, 6.804], [4.806, 4.804, 6.82], [4.814, 1.605, 6.822], [1.591, 6.406, 7.932], [1.604, 3.202, 7.944], [4.812, -0.0, 7.958], [4.815, 3.206, 7.971], [3.183, 0.007, 9.058], [3.194, 3.198, 9.09], [0.012, 6.399, 9.098], [0.025, 3.211, 9.105], [3.182, 4.831, 10.189], [0.026, 1.599, 10.223], [3.187, 1.579, 10.231], [0.022, 4.807, 10.271], [4.835, 1.558, 11.308], [4.751, 4.818, 11.31], [1.581, 1.581, 11.426], [1.668, 4.835, 11.435], [4.554, 3.166, 12.375], [4.877, 6.392, 12.507], [1.698, 3.21, 12.549], [1.67, 0.027, 12.655], [6.189, 3.6, 13.596], [3.42, 0.295, 13.633], [6.412, 5.876, 14.029], [3.215, 2.707, 14.044], [5.302, 1.614, 15.238], [4.227, 4.948, 15.295], [2.13, 0.509, 15.346], [1.168, 3.699, 15.486], [3.28, 2.704, 16.455], [6.394, 5.907, 16.454], [0.99, 1.698, 17.655], [5.388, 3.744, 17.644], [4.252, 0.531, 17.641], [2.243, 4.932, 17.68], [0.017, 5.909, 18.836], [3.223, 2.714, 18.834], [4.229, 4.905, 20.026], [2.216, 0.539, 20.012], [1.026, 3.719, 20.017], [5.424, 1.707, 20.013], [3.227, 2.713, 21.208], [0.024, 5.915, 21.203], [1.03, 1.697, 22.374], [5.425, 3.717, 22.389], [4.24, 0.522, 22.37], [2.216, 4.904, 22.353]]}}, {"contact_face": "(100)", "contact_strains_percent": [3.6, -0.8], "area_angstrom2": 61.6, "formula": "B54Ni19P61Ta33", "electron_barrier_eV": 1.37, "hole_barrier_eV": 0.57, "interface_energy_J_per_m2": 1.4, "rough_electron_barriers_at_the_semiconductors_upper_and_lower_faces_from_the_field_in_its_middle_eV": [1.17, 1.58], "k_mesh": [4, 4, 1], "largest_force_eV_per_angstrom": 0.107, "relaxation_settled": true, "thickest_mixed_layer_angstrom": 1.2, "contact_atoms": 52, "contact_atoms_over_3.6_angstrom_from_the_semiconductors": 27, "structure_from_the_learned_potential": {"lattice_angstrom": [[6.409, 0.0, 0.0], [0.0, 9.614, 0.0], [0.809, 0.561, 35.419]], "species": ["Ni", "Ni", "Ni", "Ni", "Ta", "Ta", "Ta", "Ta", "Ta", "Ta", "Ta", "Ta", "P", "Ni", "P", "Ni", "Ni", "P", "P", "P", "P", "P", "B", "B", "B", "B", "B", "B", "B", "P", "P", "P", "P", "P", "P", "B", "B", "B", "B", "B", "B", "P", "P", "P", "P", "P", "P", "B", "B", "B", "B", "B", "B", "P", "P", "P", "P", "P", "P", "B", "B", "B", "B", "B", "B", "P", "P", "P", "P", "P", "P", "B", "B", "B", "B", "B", "B", "P", "P", "P", "P", "P", "P", "B", "B", "B", "B", "B", "B", "P", "P", "P", "P", "P", "P", "B", "B", "B", "B", "B", "B", "P", "P", "P", "P", "P", "P", "B", "B", "B", "B", "B", "B", "P", "P", "P", "P", "P", "P", "B", "B", "B", "B", "B", "Ta", "P", "P", "P", "P", "P", "P", "Ni", "Ni", "Ni", "Ni", "Ta", "Ta", "Ta", "Ta", "Ta", "Ta", "Ta", "Ta", "Ni", "Ni", "Ni", "Ni", "Ta", "Ta", "Ta", "Ta", "Ta", "Ta", "Ta", "Ta", "Ni", "Ni", "Ni", "Ni", "Ta", "Ta", "Ta", "Ta", "Ta", "Ta", "Ta", "Ta"], "cartesian_positions_angstrom": [[4.108, 3.048, -14.836], [4.126, 0.623, -14.808], [4.118, 5.441, -14.78], [4.125, 7.851, -14.759], [6.314, 1.856, -13.988], [6.395, 6.649, -13.904], [1.902, 9.068, -13.816], [1.908, 4.237, -13.854], [3.007, 1.824, -12.89], [3.056, 6.636, -12.779], [5.077, 4.201, -12.733], [5.083, 9.054, -12.659], [5.222, 1.8, -11.699], [1.019, 7.84, -11.667], [5.349, 6.495, -11.645], [1.009, 1.292, -11.622], [1.033, 5.172, -11.639], [1.546, 3.248, -10.458], [4.831, 3.388, -10.266], [1.552, 9.398, -10.184], [4.802, 8.961, -10.064], [1.66, 6.531, -10.07], [4.853, 6.951, -9.798], [3.159, 3.221, -9.228], [0.021, 3.242, -9.142], [3.186, 9.511, -9.077], [3.327, 6.484, -9.052], [6.387, 9.534, -9.013], [6.387, 6.486, -8.979], [3.19, 1.595, -8.056], [3.219, 4.814, -8.015], [6.393, 1.607, -8.009], [0.009, 4.825, -7.964], [3.189, 8.005, -7.833], [0.037, 8.015, -7.802], [1.599, 1.601, -6.864], [4.788, 1.612, -6.861], [1.62, 4.807, -6.835], [4.808, 4.793, -6.832], [4.81, 8.02, -6.737], [1.618, 8.009, -6.698], [1.609, 3.2, -5.704], [1.611, 6.384, -5.646], [1.608, 0.028, -5.656], [4.8, 3.199, -5.698], [4.804, 6.391, -5.661], [4.803, 0.028, -5.666], [3.208, 0.016, -4.524], [3.204, 3.202, -4.548], [3.209, 6.398, -4.519], [6.408, 0.016, -4.53], [6.41, 3.201, -4.555], [6.409, 6.397, -4.526], [3.205, 1.602, -3.399], [3.205, 4.807, -3.399], [3.205, 8.012, -3.399], [6.409, 1.602, -3.399], [6.409, 4.807, -3.399], [6.409, 8.012, -3.399], [4.807, 8.012, -2.266], [4.807, 1.602, -2.266], [4.807, 4.807, -2.266], [1.602, 8.012, -2.266], [1.602, 1.602, -2.266], [1.602, 4.807, -2.266], [4.807, 9.614, -1.133], [4.807, 3.205, -1.133], [4.807, 6.409, -1.133], [1.602, 9.614, -1.133], [1.602, 3.205, -1.133], [1.602, 6.409, -1.133], [0.0, 6.409, 0.0], [0.0, 0.0, 0.0], [0.0, 3.205, 0.0], [3.205, 6.409, 0.0], [3.205, 0.0, 0.0], [3.205, 3.205, 0.0], [0.0, 8.012, 1.133], [0.0, 1.602, 1.133], [0.0, 4.807, 1.133], [3.205, 8.012, 1.133], [3.205, 1.602, 1.133], [3.205, 4.807, 1.133], [1.602, 4.807, 2.266], [1.602, 8.012, 2.266], [1.602, 1.602, 2.266], [4.807, 4.807, 2.266], [4.807, 8.012, 2.266], [4.807, 1.602, 2.266], [1.602, 6.409, 3.399], [1.602, 0.0, 3.399], [1.602, 3.205, 3.399], [4.807, 6.409, 3.399], [4.807, 0.0, 3.399], [4.807, 3.205, 3.399], [3.211, 3.211, 4.534], [3.211, 6.403, 4.534], [3.206, -0.0, 4.541], [-0.005, 3.216, 4.533], [-0.005, 6.397, 4.534], [-0.003, -0.0, 4.53], [3.24, 4.807, 5.687], [3.201, 7.995, 5.668], [3.202, 1.617, 5.667], [0.033, 4.806, 5.705], [-0.032, 7.997, 5.65], [-0.032, 1.615, 5.649], [1.57, 1.639, 6.749], [1.57, 7.975, 6.75], [4.794, 8.014, 6.825], [4.795, 1.597, 6.824], [4.839, 4.806, 6.846], [1.666, 4.806, 6.847], [1.474, 0.002, 7.756], [4.869, 3.191, 7.982], [4.868, 6.42, 7.984], [4.687, 9.612, 7.989], [1.645, 3.182, 7.979], [1.643, 6.429, 7.978], [6.349, 0.001, 8.978], [3.271, 6.443, 9.09], [3.275, 3.163, 9.09], [0.065, 3.213, 9.142], [0.064, 6.402, 9.144], [2.808, 9.602, 9.771], [3.264, 4.803, 10.1], [0.161, 1.536, 10.119], [0.162, 8.079, 10.12], [6.389, 4.804, 10.566], [3.623, 2.114, 10.935], [3.617, 7.48, 10.943], [1.811, 3.624, 11.435], [1.809, 5.984, 11.433], [1.696, 1.224, 11.601], [1.693, 8.381, 11.608], [4.215, 4.806, 12.338], [5.819, 2.345, 12.385], [5.821, 7.258, 12.384], [3.973, 9.607, 12.529], [0.75, 4.803, 13.514], [2.782, 2.45, 13.606], [2.781, 7.152, 13.61], [0.726, 9.61, 13.628], [4.975, 3.608, 14.498], [4.974, 5.997, 14.502], [4.963, 8.399, 14.53], [4.962, 1.204, 14.528], [2.757, 4.804, 15.478], [2.774, 9.607, 15.509], [0.738, 7.186, 15.507], [0.736, 2.418, 15.504], [3.937, 7.198, 16.597], [3.938, 2.407, 16.588], [5.971, 4.803, 16.589], [5.976, 9.605, 16.61], [1.746, 6.002, 17.566], [1.747, 1.193, 17.561], [1.745, 8.406, 17.571], [1.747, 3.607, 17.559], [5.969, 7.209, 18.568], [5.979, 2.395, 18.538], [3.935, 9.601, 18.536], [3.93, 4.81, 18.525], [0.732, 9.603, 19.663], [0.72, 4.809, 19.64], [2.783, 7.209, 19.619], [2.772, 2.39, 19.593]]}, "structure_relaxed_in_r2scan": {"lattice_angstrom": [[6.409, 0.0, 0.0], [0.0, 9.614, 0.0], [0.792, 0.646, 35.441]], "species": ["Ni", "Ni", "Ni", "Ni", "Ta", "Ta", "Ta", "Ta", "Ta", "Ta", "Ta", "Ta", "P", "Ni", "P", "Ni", "Ni", "P", "P", "P", "P", "P", "B", "B", "B", "B", "B", "B", "B", "P", "P", "P", "P", "P", "P", "B", "B", "B", "B", "B", "B", "P", "P", "P", "P", "P", "P", "B", "B", "B", "B", "B", "B", "P", "P", "P", "P", "P", "P", "B", "B", "B", "B", "B", "B", "P", "P", "P", "P", "P", "P", "B", "B", "B", "B", "B", "B", "P", "P", "P", "P", "P", "P", "B", "B", "B", "B", "B", "B", "P", "P", "P", "P", "P", "P", "B", "B", "B", "B", "B", "B", "P", "P", "P", "P", "P", "P", "B", "B", "B", "B", "B", "B", "P", "P", "P", "P", "P", "P", "B", "B", "B", "B", "B", "Ta", "P", "P", "P", "P", "P", "P", "Ni", "Ni", "Ni", "Ni", "Ta", "Ta", "Ta", "Ta", "Ta", "Ta", "Ta", "Ta", "Ni", "Ni", "Ni", "Ni", "Ta", "Ta", "Ta", "Ta", "Ta", "Ta", "Ta", "Ta", "Ni", "Ni", "Ni", "Ni", "Ta", "Ta", "Ta", "Ta", "Ta", "Ta", "Ta", "Ta"], "cartesian_positions_angstrom": [[4.116, 2.965, -14.865], [4.114, 0.519, -14.836], [4.12, 5.344, -14.729], [4.121, 7.761, -14.735], [6.248, 1.744, -13.982], [6.392, 6.572, -13.809], [1.896, 8.968, -13.755], [1.923, 4.135, -13.782], [3.071, 1.73, -12.929], [3.056, 6.54, -12.685], [5.076, 4.088, -12.71], [5.08, 8.983, -12.672], [5.143, 1.717, -11.644], [0.959, 7.777, -11.565], [5.354, 6.35, -11.6], [1.01, 1.549, -11.658], [0.977, 5.167, -11.567], [1.53, 3.308, -10.372], [4.817, 3.318, -10.219], [1.545, 9.507, -10.297], [4.809, 8.95, -10.08], [1.703, 6.48, -10.026], [4.844, 6.929, -9.817], [3.147, 3.227, -9.196], [0.002, 3.245, -9.094], [3.164, 9.528, -9.143], [3.337, 6.459, -9.028], [6.398, 9.549, -9.066], [6.398, 6.465, -8.994], [3.182, 1.586, -8.056], [3.228, 4.814, -7.975], [6.393, 1.596, -8.0], [0.004, 4.827, -7.934], [3.172, 8.02, -7.87], [0.043, 8.031, -7.843], [1.598, 1.59, -6.861], [4.784, 1.605, -6.864], [1.621, 4.809, -6.821], [4.808, 4.797, -6.807], [4.805, 8.03, -6.771], [1.614, 8.012, -6.72], [1.607, 3.194, -5.701], [1.611, 6.393, -5.648], [1.605, 0.022, -5.658], [4.801, 3.194, -5.692], [4.803, 6.406, -5.666], [4.801, 0.023, -5.674], [3.205, 0.012, -4.528], [3.202, 3.199, -4.545], [3.209, 6.403, -4.522], [6.406, 0.014, -4.533], [6.411, 3.197, -4.551], [6.408, 6.401, -4.529], [3.205, 1.602, -3.399], [3.205, 4.807, -3.399], [3.205, 8.012, -3.399], [6.409, 1.602, -3.399], [6.409, 4.807, -3.399], [6.409, 8.012, -3.399], [4.807, 8.012, -2.266], [4.807, 1.602, -2.266], [4.807, 4.807, -2.266], [1.602, 8.012, -2.266], [1.602, 1.602, -2.266], [1.602, 4.807, -2.266], [4.807, 9.614, -1.133], [4.807, 3.205, -1.133], [4.807, 6.409, -1.133], [1.602, 9.614, -1.133], [1.602, 3.205, -1.133], [1.602, 6.409, -1.133], [0.0, 6.409, 0.0], [0.0, 0.0, 0.0], [0.0, 3.205, 0.0], [3.205, 6.409, 0.0], [3.205, 0.0, 0.0], [3.205, 3.205, 0.0], [0.0, 8.012, 1.133], [0.0, 1.602, 1.133], [0.0, 4.807, 1.133], [3.205, 8.012, 1.133], [3.205, 1.602, 1.133], [3.205, 4.807, 1.133], [1.602, 4.807, 2.266], [1.602, 8.012, 2.266], [1.602, 1.602, 2.266], [4.807, 4.807, 2.266], [4.807, 8.012, 2.266], [4.807, 1.602, 2.266], [1.602, 6.409, 3.399], [1.602, 0.0, 3.399], [1.602, 3.205, 3.399], [4.807, 6.409, 3.399], [4.807, 0.0, 3.399], [4.807, 3.205, 3.399], [3.213, 3.209, 4.536], [3.213, 6.404, 4.536], [3.207, -0.0, 4.544], [-0.007, 3.215, 4.536], [-0.007, 6.398, 4.535], [-0.005, -0.001, 4.532], [3.245, 4.807, 5.682], [3.202, 7.998, 5.672], [3.202, 1.615, 5.672], [0.031, 4.807, 5.699], [-0.029, 7.999, 5.653], [-0.028, 1.614, 5.652], [1.569, 1.64, 6.754], [1.569, 7.973, 6.754], [4.794, 8.014, 6.83], [4.794, 1.598, 6.829], [4.843, 4.806, 6.852], [1.672, 4.806, 6.83], [1.48, 0.0, 7.775], [4.873, 3.188, 7.99], [4.873, 6.424, 7.99], [4.701, 9.613, 7.994], [1.648, 3.189, 7.965], [1.648, 6.423, 7.964], [6.345, -0.001, 9.019], [3.271, 6.45, 9.103], [3.272, 3.162, 9.102], [0.087, 3.212, 9.141], [0.086, 6.401, 9.139], [2.803, 9.611, 9.786], [3.242, 4.805, 10.118], [0.198, 1.548, 10.142], [0.197, 8.064, 10.142], [6.375, 4.808, 10.499], [3.674, 2.068, 10.965], [3.672, 7.542, 10.967], [1.79, 3.631, 11.433], [1.793, 5.979, 11.427], [1.709, 1.233, 11.661], [1.706, 8.379, 11.662], [4.282, 4.807, 12.322], [5.798, 2.329, 12.41], [5.799, 7.282, 12.411], [3.917, 9.613, 12.593], [0.742, 4.808, 13.492], [2.811, 2.456, 13.607], [2.81, 7.149, 13.602], [0.71, 9.611, 13.654], [4.98, 3.613, 14.536], [4.977, 5.998, 14.538], [4.958, 8.395, 14.593], [4.959, 1.206, 14.596], [2.774, 4.808, 15.472], [2.77, 9.604, 15.534], [0.739, 7.176, 15.509], [0.727, 2.428, 15.504], [3.913, 7.19, 16.668], [3.914, 2.415, 16.654], [5.971, 4.815, 16.642], [5.974, 9.597, 16.656], [1.739, 6.003, 17.61], [1.734, 1.191, 17.592], [1.733, 8.398, 17.62], [1.738, 3.619, 17.583], [5.959, 7.199, 18.605], [5.986, 2.396, 18.536], [3.914, 9.596, 18.562], [3.912, 4.828, 18.56], [0.725, 9.583, 19.727], [0.721, 4.815, 19.721], [2.766, 7.218, 19.726], [2.724, 2.408, 19.641]]}}], "notes_on_the_results": {"notes": ["in cells 1 and 2 the two interfaces together are rich in the semiconductor's anions, as the search could choose among a face's endings and add atoms; a real contact with fewer to draw on could have another barrier", "at hole barriers under 0.37 eV the Fermi level is inside r²SCAN's own valence band, whose holes may hold the barrier up", "the search could add or remove atoms at the chemical potentials given, as if from a reservoir, and the interface energy includes what that gained; had the two crystals been their only source, with pure elements left over, the same cells would give 1.78 J/m², or less if those elements reacted in turn"]}, "run_times": ["structure search with the learned potential PET-MAD, 2 runs (117 to 167 atoms): 470 to 1,124 s each on 16 vCPUs (AMD EPYC, Intel Xeon).", "r²SCAN relaxation in our DFT code, 2 runs (117 to 167 atoms): 169 to 409 s each on 16 vCPUs (Intel Xeon).", "r²SCAN single point in our DFT code (117 atoms): 285 s on 16 vCPUs (AMD EPYC).", "r²SCAN single point in our DFT code (167 atoms): 159 s on 16 vCPUs (AMD EPYC)."]}